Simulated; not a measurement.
{"formula": "Rb2KMn3Br9", "space_group": "R-3m", "property": "Bader charges", "method": {"name": "r²SCAN+U+rVV10 (U = 1.7 eV on Mn), with Bader's analysis of the density", "program": "our DFT code", "known_error": "In our tests on over 100 crystals, our DFT code's and VASP's mean charges of an element differed by 0.01 e in the median, and by about 0.3 e at most, in perchlorates, where our DFT code's match a calculation with all the electrons."}, "notes": ["A Bader charge is not an oxidation state: in a salt it's usually smaller, and in an alloy it also counts how the atoms share the space.", "Our own script averages the atoms' charges, and gives any maximum of the density on a bond between two like atoms of a non-metal or metalloid to those atoms.", "The remaining notes are on the crystal's structure and ground state.", "In our tests on five chlorides and bromides, the gap in r²SCAN with a U was up to 1.5 eV too narrow.", "r²SCAN+U+rVV10 can choose the wrong magnetic order, or give one to a crystal that really has none."], "structure": {"cell": {"a": 7.448, "c": 28.423}, "sites": [["Rb", "6c", 0, 0, 0.2245], ["K", "3a", 0, 0, 0], ["Mn", "3b", 0, 0, 0.5], ["Mn", "6c", 0, 0, 0.3878], ["Br", "9e", 0.5, 0, 0], ["Br", "18h", 0.1666, 0.8334, 0.5563]], "relaxed_in": "r²SCAN+U+rVV10 (U = 1.7 eV on Mn)", "starting_structure": "a calculated one, made by putting other elements into a structure from the Materials Project or the Crystallography Open Database and relaxing it with the learned potential PET-OMat"}, "values": {"mean_charges_e": {"Rb": 0.88, "K": 0.9, "Mn": 1.34, "Br": -0.74}, "mean_basin_volumes_Å3": {"Rb": 29.8, "K": 24.8, "Mn": 11.7, "Br": 37.3}}, "ground_state": {"method": "r²SCAN+U+rVV10", "program": "our DFT code", "energy_above_hull_meV_per_atom": 22, "magnetic_order": "antiferromagnetic"}, "run_times": {"this_property": ["Our DFT code, r²SCAN+U+rVV10 single point with Bader charges (30 atoms, 50 k-points, spin-polarised): 41 s on 16 vCPUs (Intel Xeon)."]}}